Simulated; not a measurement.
{"formula": "CsPuVCl6", "space_group": "P312", "property": "electric field gradients and quadrupole couplings", "method": {"name": "r²SCAN+U (U = 1 eV on Pu and 1 eV on V)", "program": "dft", "known_error": "In our tests on 74 crystals, none a known magnet or with a U, 83 quadrupole couplings lay typically 10% from the measured ones, but small ones can be far off, and in four salts with nearly degenerate d orbitals Fe's Mössbauer splittings were mostly 1.6 to 3 times too large."}, "notes": ["The gradients are for atoms at rest. Vzz is the tensor's principal value of largest size. A coupling is the size of eQVzz/h, for the isotope's tabulated quadrupole moment Q (Stone, IAEA, INDC(NDS)-0833, 2021).", "Spin–orbit coupling is left out, which can move the gradients at and beside Pu. In our tests it moved some heavy elements' by next to nothing, and Bi's in Bi₂Se₃ by over half.", "The remaining notes are on the crystal's structure and ground state.", "In our tests on five chlorides and bromides, the gap in r²SCAN with a U was up to 1.5 eV too narrow.", "r²SCAN+U can choose the wrong magnetic order, or give one to a crystal that really has none."], "caution": "The crystal's structure or ground state is in some doubt; see the notes after the results.", "structure": {"cell": {"a": 6.812, "c": 7.841}, "sites": [["Cs", "1a", 0, 0, 0], ["Pu", "1d", "1/3", "2/3", 0.5], ["V", "1f", "2/3", "1/3", 0.5], ["Cl", "6l", 0.3772, 0.0248, 0.3118]], "relaxed_in": "r²SCAN+U (U = 1 eV on Pu and 1 eV on V)", "starting_structure": "a calculated one from the Alexandria database"}, "values": {"sites": {"Cs": {"Vzz_1e21_V_per_m2": -5.99, "asymmetry": 0.08, "isotope": "133Cs", "quadrupole_coupling_size_MHz": 0.497, "highest_NQR_line_MHz": 0.106}, "Pu": {"Vzz_1e21_V_per_m2": null}, "V": {"Vzz_1e21_V_per_m2": -0.182, "asymmetry": 0.65, "isotope": "51V", "quadrupole_coupling_size_MHz": 0.229, "highest_NQR_line_MHz": 0.047}, "Cl": {"Vzz_1e21_V_per_m2": -5.36, "asymmetry": 0.62, "isotope": "35Cl", "quadrupole_coupling_size_MHz": 10.6, "highest_NQR_line_MHz": 5.62}}}, "ground_state": {"method": "r²SCAN+U", "program": "dft", "energy_above_hull_meV_per_atom": 42, "magnetic_order": "antiferromagnetic"}, "notes_on_the_results": {"notes": ["In 10²¹ V/m², Vzz comes out as +13.6 (asymmetry 0.05) at Pu. That isn't given as a value, since the f shell may be partly filled, and this calculation can't be relied on for which of its orbitals are filled.", "By Löwdin's projections, Cl's p orbital along the axis of Vzz holds 1.88 electrons, and the two across it 1.79 each on average. These counts move charge from anions to cations, so they compare only between sites with like neighbours, and to about 0.03 electron. In our tests an imbalance of under 0.2 electron followed the gradient poorly.", "The gradients are those of the magnetic state, whose order, uneven filling of the orbitals or slight distortion can give a site a gradient or an asymmetry that the structure's symmetry forbids. Where it makes a site's atoms differ, the largest is given. Vzz runs from −5.36 to −4.82 at Cl. An NQR line leaves out the hyperfine field of that order, which would split it.", "The remaining notes are on the crystal's structure and ground state.", "The ground state's moments on plutonium are the spins alone, without the orbital moments that spin–orbit coupling brings. The real moments on plutonium, and their order, may be quite different, or they may vanish.", "An order of the f orbitals strains the crystal by up to 0.2% and shifts atoms by up to 0.02 Å, which is averaged out in the structure that is given.", "The electrons with a U may settle in several states, and this is the lowest that a search found in this cell."]}, "run_times": {"this_property": ["r²SCAN+U single point with electric field gradients (18 atoms, 72 k-points, spin-polarised): 61 s on 16 vCPUs (Intel Xeon).", "r²SCAN+U single point (18 atoms, 72 k-points, spin-polarised): 71 s on 16 vCPUs (Intel Xeon).", "Together these used 35 vCPU-minutes."]}}